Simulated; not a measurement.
{"formula": "CaMg2Au4", "space_group": "Immm", "property": "Mössbauer parameters", "of": {"nucleus": "197Au"}, "method": {"name": "r²SCAN", "program": "dft", "known_error": "Those of linear gold(I) were 11 to 38% too small, and those of square-planar gold(III) up to 1.9 mm/s off, most of all where the measured one is near zero."}, "notes": ["Spin–orbit coupling is left out, which can move the gradients at and beside Au. In our tests it moved some heavy elements' by next to nothing, and Bi's in Bi₂Se₃ by over half.", "Where the asymmetry is near 1, the signs and Vzz's axis say little.", "The line was fitted to shifts from −1.47 to +2.45 mm/s, so one outside that range may be further off."], "caution": "The crystal's structure or ground state is in some doubt; see the notes after the results.", "structure": {"cell": {"a": 3.437, "b": 4.408, "c": 18.83}, "sites": [["Ca", "2a", 0, 0, 0], ["Mg", "4j", 0.5, 0, 0.3068], ["Au", "4i", 0, 0, 0.4274], ["Au", "4j", 0.5, 0, 0.163]], "relaxed_in": "r²SCAN", "starting_structure": "a calculated one from the Alexandria database"}, "values": {"sites": {"Au1": {"isomer_shift_mm_per_s": null, "quadrupole_splitting_mm_per_s": -3.36, "Vzz_1e21_V_per_m2": -28.3, "asymmetry": 0.87, "Vzz_axis": "along c (towards a neighbouring Au)"}, "Au2": {"isomer_shift_mm_per_s": null, "quadrupole_splitting_mm_per_s": -1.75, "Vzz_1e21_V_per_m2": -15.1, "asymmetry": 0.76, "Vzz_axis": "along b"}}}, "ground_state": {"method": "r²SCAN", "program": "dft", "energy_above_hull_meV_per_atom": 50, "magnetic_order": "none"}, "notes_on_the_results": {"notes": ["The parameters are for atoms at rest. Velocities are for the γ ray of 77.3 keV. The splitting has the sign of eQVzz, for the ground level's tabulated quadrupole moment Q of +547 mb (Stone, IAEA, INDC(NDS)-0833, 2021). A site's number counts its element's sites in the structure's order.", "At Au1 the isomer shift comes out as +4.89 mm/s.", "At Au2 the isomer shift comes out as +5.05 mm/s.", "By Löwdin's projections in the DFT code, Au1's d orbitals hold 9.76 electrons, and dxy + dx²−y² − (dxz + dyz)/2 − dz² is +0.02, with z along the axis of Vzz; Au2's d orbitals hold 9.83 electrons, and dxy + dx²−y² − (dxz + dyz)/2 − dz² is +0.02, with z along the axis of Vzz. These counts move charge from anions to cations, so they compare only between sites with like neighbours, and to about 0.03 electron. A positive imbalance makes Vzz more positive, but uneven p orbitals, which aren't counted, often outweigh it.", "The isomer shift is against a source in Pt, from the density at the nucleus by a straight line that is fitted to the measured shifts of 12 sites. It misses those by nearly a fifth of their range, so the shift isn't given as a value.", "The remaining notes are on the crystal's structure and ground state.", "Another structure of this formula, one from Alexandria in space group I4/mmm, lies 45 meV per atom below the crystal."]}, "run_times": {"this_property": ["r²SCAN single point with electric field gradients (7 atoms, 3,072 k-points): 2.8 min on 4 vCPUs (Intel Xeon).", "r²SCAN single point with electric field gradients on a coarser k-mesh as a check (7 atoms, 1,620 k-points): 39 s on 4 vCPUs (Intel Xeon).", "r²SCAN single point (7 atoms, 640 k-points): 23 s on 4 vCPUs (AMD EPYC).", "Together these used 15 vCPU-minutes."]}}